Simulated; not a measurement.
{"formula": "NiSn", "space_group": "P6/mmm", "property": "relaxed structure and formation energy", "method": {"name": "r²SCAN", "program": "dft", "known_error": "On alloys and other crystals with few anions or none in our tests, it missed measured formation enthalpies by 0.05 eV per atom and volumes by 1.5% on average. Its competing phases and elements may have used any of our builds. Put on one zero, their energies agreed within 0.13 meV per atom in nine of ten, but about one magnetic run in fifty ended in another state."}, "notes": ["A learned potential took the relaxation's first steps, and DFT finished it. No distortion of lower symmetry was looked for, except any that an order of spins or orbitals brings, so the crystal may be unstable against one.", "The values with spin–orbit coupling rest on a further run, with no atom moved. All the others leave it out.", "The hull is built from a list of measured and predicted phases of these elements, in the same method. Most of those were relaxed by a learned potential and then loosely by DFT, which in a few left the potential's cell as it was.", "In our tests the cohesive energies of 22 transition metals missed by 0.4 eV per atom on average, and a compound carries its elements' errors in proportion.", "The states at the Fermi level are averaged over about 0.1 eV.", "A label such as Sn1 counts that element's sites, in the structure's order.", "The formation energy is relative to ferromagnetic fcc Ni and grey Sn.", "r²SCAN puts grey tin, the reference for Sn, about 0.1 eV per atom too far below white tin, the metal (against the real difference in Mehl et al., arXiv:2010.07168). So a metal's formation energy can be about 0.1 eV too high for each Sn atom, as our fit to measured intermetallics also finds, with a wide scatter. That changes its energy above the hull only where elemental Sn is a competing phase."], "structure": {"cell": {"a": 5.256, "c": 4.274}, "sites": [["Ni", "3f", 0.5, 0, 0], ["Sn", "1a", 0, 0, 0], ["Sn", "2d", "1/3", "2/3", 0.5]], "relaxed_in": "r²SCAN", "before_relaxation": {"source": "a calculated one from the Alexandria database", "space_group": "P6/mmm", "cell": {"a": 5.315, "c": 4.318}, "sites": [["Ni", "3f", 0.5, 0, 0], ["Sn", "1a", 0, 0, 0], ["Sn", "2d", "1/3", "2/3", 0.5]]}}, "values": {"formation_energy_eV_per_atom": -0.172, "energy_above_hull_meV_per_atom": 38, "cohesive_energy_eV_per_atom": 4.13, "band_gap_eV": 0.0, "states_at_fermi_level_per_eV_per_atom": 0.61, "unenhanced_sommerfeld_coefficient_mJ_per_K2_per_mol_of_atoms": 1.45, "density_g_per_cm3": 8.64, "volume_Å3_per_atom": 17.04, "magnetic_order": "none", "formation_energy_with_spin_orbit_eV_per_atom": -0.17, "band_gap_with_spin_orbit_eV": 0.0, "states_at_fermi_level_with_spin_orbit_per_eV_per_atom": 0.61, "dimensions_of_bonding": 3, "is_polar": false, "nearest_neighbours_Å": {"Ni–Sn": 2.62}, "neighbours": {"Ni": "6 Sn (4 at 2.62 and 2 at 2.63 Å) and 4 Ni at 2.63 Å", "Sn1": "6 Ni at 2.63 Å", "Sn2": "6 Ni at 2.62 Å and 3 Sn at 3.03 Å"}, "lowest_mixture_of_other_formulas": [{"formula": "Ni6Sn5", "space_group": "C2/c", "share_of_atoms": 0.917, "formation_energy_eV_per_atom": -0.226, "structure_is_from": "our own calculations"}, {"formula": "Sn", "share_of_atoms": 0.083}], "energy_above_that_mixture_meV_per_atom": 35}, "measured": ["Measured on NiSn (phase not stated): formation enthalpy -62.7 kJ/mol, or -0.325 eV/atom (298 K).", "Measured on NiSn (phase not stated): formation enthalpy -62.7 kJ/mol (298 K).", "Measured on NiSn (P63/mmc): volume 18.18 Å³/atom (diffraction)."], "notes_on_the_results": {"notes": ["The crystal lies 38 meV per atom above another structure of this formula, in space group P6_3/mmc. That structure has a formation energy of −0.210 eV per atom and 17.0 Å³ per atom, and is listed with 4 atoms in its primitive cell. On its own mesh of k-points, that structure's gap is zero in r²SCAN. The Materials Project or the COD lists a sample in that space group.", "The relaxed crystal is itself among the listed phases, one built by analogy with a form of FeSn.", "No lower state came from starting with parallel or opposed spins."]}, "run_times": {"relaxation_and_ground_state": ["The learned potential PET-OMat, first guess at the structure, which DFT may not use (6 atoms): 10 s on 4 vCPUs (AMD EPYC).", "r²SCAN single point, 12 runs: from 7 s (6 atoms, 392 k-points, light settings) to 51 s (12 atoms, 192 k-points, spin-polarised, light settings) on 4 vCPUs (Intel Xeon), summing to 4.7 min.", "r²SCAN relaxation (6 atoms, 441 k-points, 5 steps): 21 s on 4 vCPUs (Intel Xeon).", "r²SCAN relaxation (6 atoms, 1,200 k-points, 4 steps): 11 s on 16 vCPUs (Intel Xeon).", "r²SCAN single point with band energies (6 atoms, 576 k-points, bands at 192 k-points): 16 s on 4 vCPUs (Intel Xeon).", "r²SCAN single point with density of states (6 atoms, 252 k-points, 2,016-point k-mesh for the density of states): 20 s on 4 vCPUs (Intel Xeon).", "r²SCAN+SOC single point with density of states (6 atoms, 252 k-points, 2,016-point k-mesh for the density of states): 31 s on 16 vCPUs (Intel Xeon).", "Together these used 34 vCPU-minutes."]}}